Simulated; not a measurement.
{"formula": "Sr2ZnAsP", "space_group": "Cmc2_1", "property": "Bader charges", "method": {"name": "r²SCAN+rVV10, with Bader's analysis of the density", "program": "our DFT code", "known_error": "In our tests on over 100 crystals, our DFT code's and VASP's mean charges of an element differed by 0.01 e in the median, and by about 0.3 e at most, in perchlorates, where our DFT code's match a calculation with all the electrons."}, "notes": ["A Bader charge is not an oxidation state: in a salt it's usually smaller, and in an alloy it also counts how the atoms share the space.", "Our own script averages the atoms' charges, and gives any maximum of the density on a bond between two like atoms of a non-metal or metalloid to those atoms."], "caution": "The crystal's structure or ground state is in some doubt; see the notes after the results.", "structure": {"cell": {"a": 4.272, "b": 16.475, "c": 7.34}, "sites": [["Sr", "4a", 0, 0.0316, 0], ["Sr", "4a", 0, 0.2026, 0.3164], ["Zn", "4a", 0, 0.4063, 0.1376], ["As", "4a", 0, 0.1667, 0.7267], ["P", "4a", 0, 0.4394, 0.7967]], "relaxed_in": "r²SCAN+rVV10", "starting_structure": "a calculated one from the Open Quantum Materials Database"}, "values": {"mean_charges_e": {"Sr": 1.41, "Zn": 0.38, "As": -1.54, "P": -1.66}, "mean_basin_volumes_Å3": {"Sr": 19.8, "Zn": 16.7, "As": 39.2, "P": 33.6}}, "ground_state": {"method": "r²SCAN+rVV10", "program": "our DFT code", "energy_above_hull_meV_per_atom": 9, "magnetic_order": "none"}, "notes_on_the_results": {"notes": ["The remaining notes are on the crystal's structure and ground state.", "Another structure of this formula, one from OQMD in space group Cmc2_1 too but with its atoms arranged differently, lies 9 meV per atom below the crystal.", "At its size, the gap in r²SCAN+rVV10 is typically 20 to 40% too narrow, by our tests, and can be under half the real one."]}, "run_times": {"this_property": ["Our DFT code, r²SCAN+rVV10 single point with Bader charges (10 atoms, 160 k-points): 37 s on 4 vCPUs (AMD EPYC)."]}}